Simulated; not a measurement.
{"film": "amorphous In–Ga–Zn oxide (In:Ga:Zn = 1:3:6)", "defect": "one H in an oxygen vacancy", "method": "Plane-wave PAW DFT in VASP 6.6.1, with the potentials In_d, Ga_d_GW, Zn, O and H, at 450 eV, in a periodic amorphous cell of about 72 metal atoms, made self-consistent at the one k-point (¼, ¼, ¼). Each run begins with a rough one in PBEsol, which in a charged cell gives a BRMIX warning, as it starts from neutral atoms. Every run is a single point at a structure that r²SCAN relaxed in our DFT code, in a cell that a learned potential had quenched. A defect's structure is a minimum from a search about one site. It needn't be the lowest there, nor its charge the stable one. The cell has one defect for about 100 O, and a uniform background cancels any charge. Its O are matched to the perfect film's by the least movement, which also names any vacant site, and a distance from the defect is from the nearest of that site and its H. r²SCAN and LAK are meta-GGAs, and HSE06 is a screened hybrid. A quadrupole coupling, as NMR sees it, is C_Q = eQV_zz/h, where V_zz is the largest principal value in size of the electric field gradient at the nucleus, with the atoms at rest and no spin. η is that tensor's asymmetry, from 0 to 1, and near 1 the sign of C_Q means little. Q is 2.85783 for ²H, −25.58 for ¹⁷O, 772 for ¹¹⁵In, 107 for ⁷¹Ga and 122 for ⁶⁷Zn, in mb (Pyykkö, Mol. Phys. 116, 1328, 2018), the last good to 8%. The cores are frozen, so their polarisation is left out. The atoms described are any H, any hydroxyl's O, the nearest metal to any H on metal and, where electrons are trapped, the nearby metal or pair of metals whose spheres gain most s electrons in r²SCAN. Beside an H, those must also match the metals that hold the electrons in our DFT code. If that leaves no O or no metal, the most changed one is added, which is that within 4 Å whose 1s level the defect moves most, up or down. In, Ga and Zn count as bonded to O within 2.65, 2.35 and 2.5 Å, and to H within 2.45, 2.2 and 2.25, and H to O within 1.3. Sites with no such form, which can be most of them, give no value. Two sites that lead to one form count once, and a quantity is over those that have it in all its methods.", "film's_making": "The film is modelled by 8 cubic, periodic and stoichiometric cells of 154 atoms, with no surface and no hydrogen of their own. A learned potential cooled each from a melt, at 10 K/ps from 1,900 to 700 K, at no pressure. r²SCAN relaxed the cells to zero pressure, though a cube keeps a shear stress of about 1 GPa, and aged them: it put a vacancy (neutral, and +2) or a proton at each O, or a hydride beside each metal atom, relaxed, undid that and relaxed again, and kept any form that was over 0.04 eV lower with no O–O or metal–metal bond. A wider search can still find lower ones. A sputtered or ALD film isn't made so, and its structure may differ.", "known_errors": "Against PySCF's r²SCAN with all electrons in 11 small molecules, the gradients at In, Ga and Zn were on average 10 to 12% too small with the usual potentials, and 2 to 4% with semicore ones, which free the next s and p shells. With either they were about 4% too small at O, and 3% too large at H. In four cells of amorphous InGaZnO₄, semicore potentials raised In's by 10%, Ga's by 9% and Zn's by 4%. No value here is corrected for that. In five defects' cells with the usual potentials, a cutoff of 600 eV or four k-points moved an element's in r²SCAN by under 1% on average. No larger cell was tried, and no second code has repeated a film.", "lab_check": "Against seven measured couplings of Zn, Ga and O in crystalline oxides and hydroxides, r²SCAN's median miss was 20%, which misses our bar of 15%, LAK's 20% and HSE06's 18%. r²SCAN's were 20 to 26% too small at three Ga, 43% at the one Zn, and up to 17% too large at three O. With semicore potentials, which we tried afterwards, its median miss was 18%. We found none at In or H, or in a film.", "summary_of": "Quadrupole couplings", "density_g/cm³": 5.44, "cells": 8, "the size of ²H's C_Q at an H on metal at charge +1, in MHz": {"values": 24, "how_many_of_those_are_of_a_form_that": {"leaves a lasting rearrangement of the film": 4}, "mean": {"r²SCAN": 0.06, "LAK": 0.062, "HSE06": 0.062}, "standard_deviation": {"r²SCAN": 0.017, "LAK": 0.018, "HSE06": 0.018}, "least": {"r²SCAN": 0.025, "LAK": 0.027, "HSE06": 0.027}, "most": {"r²SCAN": 0.088, "LAK": 0.093, "HSE06": 0.09}, "mean_by_the_atom's_neighbours,_or_for_a_hydroxyl's_H_by_its_O's": {"GaZn (10 values)": {"r²SCAN": 0.065, "LAK": 0.067, "HSE06": 0.067}, "Zn2 (7 values)": {"r²SCAN": 0.06, "LAK": 0.062, "HSE06": 0.062}}}, "the size of ²H's C_Q at an H on metal at charge −1 (with two electrons trapped on metals), in MHz": {"values": 31, "how_many_of_those_are_of_a_form_that": {"leaves a lasting rearrangement of the film": 2, "is of a sort that in HSE06 is almost never as stable as charge +1, except in Ga-rich films with no In": 31, "is shallow in r²SCAN, and may ionise in a larger cell": 14, "lies over another that a wider search found at its site": 16, "relaxes to another structure in HSE06": 1}, "mean": {"r²SCAN": 0.064, "LAK": 0.066, "HSE06": 0.065}, "standard_deviation": {"r²SCAN": 0.014, "LAK": 0.015, "HSE06": 0.015}, "least": {"r²SCAN": 0.028, "LAK": 0.029, "HSE06": 0.03}, "most": {"r²SCAN": 0.096, "LAK": 0.099, "HSE06": 0.098}, "mean_by_the_atom's_neighbours,_or_for_a_hydroxyl's_H_by_its_O's": {"GaZn (7 values)": {"r²SCAN": 0.073, "LAK": 0.075, "HSE06": 0.074}, "GaZn2 (3 values)": {"r²SCAN": 0.047, "LAK": 0.049, "HSE06": 0.049}, "InZn (6 values)": {"r²SCAN": 0.065, "LAK": 0.067, "HSE06": 0.067}, "Zn2 (11 values)": {"r²SCAN": 0.062, "LAK": 0.063, "HSE06": 0.063}}}, "the size of ¹¹⁵In's C_Q at a metal with a share of the trapped electrons at charge −1 (with two electrons trapped on metals), in MHz": {"values": 8, "how_many_of_those_are_of_a_form_that": {"is shallow in r²SCAN, and may ionise in a larger cell": 6, "is of a sort that in HSE06 is almost never as stable as charge +1, except in Ga-rich films with no In": 8, "lies over another that a wider search found at its site": 5, "leaves a lasting rearrangement of the film": 1, "relaxes to another structure in HSE06": 1}, "mean": {"r²SCAN": 273, "LAK": 281, "HSE06": 292}, "standard_deviation": {"r²SCAN": 74, "LAK": 78, "HSE06": 81}, "least": {"r²SCAN": 159, "LAK": 157, "HSE06": 166}, "most": {"r²SCAN": 366, "LAK": 370, "HSE06": 389}}, "the size of ¹⁷O's C_Q at the most changed O within 4 Å at charge +1, in MHz": {"values": 24, "how_many_of_those_are_of_a_form_that": {"leaves a lasting rearrangement of the film": 4}, "mean": {"r²SCAN": 3.82, "LAK": 3.59, "HSE06": 3.97}, "standard_deviation": {"r²SCAN": 1.32, "LAK": 1.22, "HSE06": 1.36}, "least": {"r²SCAN": 1.82, "LAK": 1.73, "HSE06": 1.9}, "most": {"r²SCAN": 5.9, "LAK": 5.47, "HSE06": 6.11}, "mean_by_the_atom's_neighbours,_or_for_a_hydroxyl's_H_by_its_O's": {"Ga2Zn (4 values)": {"r²SCAN": 4.94, "LAK": 4.56, "HSE06": 5.17}, "GaZn2 (5 values)": {"r²SCAN": 4.89, "LAK": 4.61, "HSE06": 5.05}, "GaZn3 (8 values)": {"r²SCAN": 3.2, "LAK": 3.05, "HSE06": 3.32}, "InGaZn2 (3 values)": {"r²SCAN": 2.5, "LAK": 2.34, "HSE06": 2.66}}}, "the size of ¹⁷O's C_Q at the most changed O within 4 Å at charge −1 (with two electrons trapped on metals), in MHz": {"values": 31, "how_many_of_those_are_of_a_form_that": {"leaves a lasting rearrangement of the film": 2, "is of a sort that in HSE06 is almost never as stable as charge +1, except in Ga-rich films with no In": 31, "is shallow in r²SCAN, and may ionise in a larger cell": 14, "lies over another that a wider search found at its site": 16, "relaxes to another structure in HSE06": 1}, "mean": {"r²SCAN": 3.44, "LAK": 3.23, "HSE06": 3.57}, "standard_deviation": {"r²SCAN": 1.44, "LAK": 1.34, "HSE06": 1.5}, "least": {"r²SCAN": 1.07, "LAK": 0.95, "HSE06": 1.1}, "most": {"r²SCAN": 5.8, "LAK": 5.51, "HSE06": 5.94}, "mean_by_the_atom's_neighbours,_or_for_a_hydroxyl's_H_by_its_O's": {"Ga2Zn (4 values)": {"r²SCAN": 4.55, "LAK": 4.28, "HSE06": 4.73}, "GaZn2 (6 values)": {"r²SCAN": 4.7, "LAK": 4.39, "HSE06": 4.9}, "GaZn3 (3 values)": {"r²SCAN": 1.78, "LAK": 1.68, "HSE06": 1.83}, "InGaZn2 (3 values)": {"r²SCAN": 2.6, "LAK": 2.49, "HSE06": 2.69}, "Zn4 (5 values)": {"r²SCAN": 2.68, "LAK": 2.57, "HSE06": 2.74}}}, "the size of ⁶⁷Zn's C_Q at a metal with a share of the trapped electrons at charge −1 (with two electrons trapped on metals), in MHz": {"values": 21, "how_many_of_those_are_of_a_form_that": {"leaves a lasting rearrangement of the film": 1, "is of a sort that in HSE06 is almost never as stable as charge +1, except in Ga-rich films with no In": 21, "is shallow in r²SCAN, and may ionise in a larger cell": 12, "lies over another that a wider search found at its site": 10}, "mean": {"r²SCAN": 25.7, "LAK": 26.3, "HSE06": 26.6}, "standard_deviation": {"r²SCAN": 10.8, "LAK": 11.0, "HSE06": 10.9}, "least": {"r²SCAN": 8.0, "LAK": 8.7, "HSE06": 9.5}, "most": {"r²SCAN": 49.9, "LAK": 50.5, "HSE06": 50.9}}, "the size of ⁶⁷Zn's C_Q at the nearest metal to an H on metal at charge +1, in MHz": {"values": 9, "how_many_of_those_are_of_a_form_that": {"leaves a lasting rearrangement of the film": 1}, "mean": {"r²SCAN": 24.7, "LAK": 25.1, "HSE06": 25.5}, "standard_deviation": {"r²SCAN": 13.9, "LAK": 14.1, "HSE06": 14.0}, "least": {"r²SCAN": 13.2, "LAK": 13.6, "HSE06": 14.3}, "most": {"r²SCAN": 58.2, "LAK": 58.9, "HSE06": 59.3}}, "the size of ⁶⁷Zn's C_Q at the nearest metal to an H on metal at charge −1 (with two electrons trapped on metals), in MHz": {"values": 16, "how_many_of_those_are_of_a_form_that": {"leaves a lasting rearrangement of the film": 1, "is of a sort that in HSE06 is almost never as stable as charge +1, except in Ga-rich films with no In": 16, "is shallow in r²SCAN, and may ionise in a larger cell": 6, "lies over another that a wider search found at its site": 8}, "mean": {"r²SCAN": 20.5, "LAK": 20.9, "HSE06": 21.0}, "standard_deviation": {"r²SCAN": 9.6, "LAK": 9.8, "HSE06": 9.6}, "least": {"r²SCAN": 8.8, "LAK": 8.9, "HSE06": 8.7}, "most": {"r²SCAN": 43.5, "LAK": 44.6, "HSE06": 43.9}}, "the size of ⁷¹Ga's C_Q at a metal with a share of the trapped electrons at charge −1 (with two electrons trapped on metals), in MHz": {"values": 23, "how_many_of_those_are_of_a_form_that": {"is shallow in r²SCAN, and may ionise in a larger cell": 7, "lies over another that a wider search found at its site": 14, "is of a sort that in HSE06 is almost never as stable as charge +1, except in Ga-rich films with no In": 23, "leaves a lasting rearrangement of the film": 1, "relaxes to another structure in HSE06": 1}, "mean": {"r²SCAN": 19.7, "LAK": 20.9, "HSE06": 20.8}, "standard_deviation": {"r²SCAN": 5.8, "LAK": 6.0, "HSE06": 6.0}, "least": {"r²SCAN": 7.5, "LAK": 9.0, "HSE06": 8.3}, "most": {"r²SCAN": 30.1, "LAK": 31.1, "HSE06": 31.2}}, "the size of ⁷¹Ga's C_Q at the nearest metal to an H on metal at charge +1, in MHz": {"values": 13, "how_many_of_those_are_of_a_form_that": {"leaves a lasting rearrangement of the film": 2}, "mean": {"r²SCAN": 16.2, "LAK": 16.1, "HSE06": 16.7}, "standard_deviation": {"r²SCAN": 6.6, "LAK": 6.5, "HSE06": 6.8}, "least": {"r²SCAN": 7.7, "LAK": 7.7, "HSE06": 8.0}, "most": {"r²SCAN": 28.3, "LAK": 27.9, "HSE06": 28.8}}, "the size of ⁷¹Ga's C_Q at the nearest metal to an H on metal at charge −1 (with two electrons trapped on metals), in MHz": {"values": 11, "how_many_of_those_are_of_a_form_that": {"is shallow in r²SCAN, and may ionise in a larger cell": 7, "is of a sort that in HSE06 is almost never as stable as charge +1, except in Ga-rich films with no In": 11, "lies over another that a wider search found at its site": 5}, "mean": {"r²SCAN": 21.0, "LAK": 21.0, "HSE06": 21.7}, "standard_deviation": {"r²SCAN": 6.4, "LAK": 6.3, "HSE06": 6.6}, "least": {"r²SCAN": 10.7, "LAK": 10.7, "HSE06": 11.0}, "most": {"r²SCAN": 29.1, "LAK": 29.2, "HSE06": 30.0}}}